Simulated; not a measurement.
{"material": "amorphous SiO₂/largely crystalline HfO₂ with an oxide layer of 75% Li and 25% Mo", "family": "dipole layers between amorphous silica and largely crystalline hafnia", "design": {"dopant": "Mo", "codopant": "Li", "share": 75}, "added_cations_1e14_per_cm2": {"Li": 5.44, "Mo": 1.81}, "method": "Learned potentials made this structure. NEP89 quenched the two films, and PET-MAD relaxed them, and then, with every mass set to 25 u, melted the middle of the stack at 5000 K, held it at 3200 K for 4.5 ps, cooled it to 1400 K in 9 ps and then to 100 K, and relaxed it. r²SCAN at 500 eV (PAW, Γ point, dipole correction) then relaxed it for up to 12 steps, towards 0.12 eV/Å. Atoms tagged 0 stayed where the potentials put them, and those tagged 2 moved as one body. The undoped stacks' and crystalline oxides' values were calculated beforehand in the DFT code, with the same PAW files. A threshold shift is the vacuum step of a blank, which is the same stack with a layer of HfO₂, less this stack's.", "check_against_measurements": "This method missed its check: for six elements, differences between mean shifts were 0.32 V off, where 0.25 was allowed and predicting no change gives 0.44. That supports a large change's direction, and not its size. The other quantities are unchecked. No measured shift was compared for Li. No measured shift was compared for Mo.", "limits": "There is no silicon channel, gate metal or fixed charge, and the layer was put at the interface by hand. The potentials have no explicit long-range electrostatics. PET-MAD's energies favour large dipoles more than r²SCAN's do, so it probably exaggerates differences between layers. The slab's free faces can set its gap. The melt's height is fixed by an assumed volume for each oxide, which the added thickness mostly repeats.", "note": "This is one small glass. Its step scatters from glass to glass by 0.6 to 1.2 V, depending on the layer, so only the mean of many is a prediction. A state's shares are as the DFT code divides it among the atoms, and another division would give other shares.", "zero_of_the_shifts": "The blank only adds HfO₂ to HfO₂, which should shift nothing, yet its vacuum step lies 0.26 ± 0.05 V from that of the stack with no layer, for an unknown cause. So the zero of these shifts is unsure by about that much, and those from the blank were mostly more negative than the measured ones.", "threshold_shift_of_all_cells_V": {"mean": -0.818, "standard_error": 0.082, "cells": 128, "mean_from_the_stack_with_no_layer": -0.553}, "r2SCAN": {"vacuum_step_hafnia_less_silica_eV": -1.444, "slab_gap_eV": 3.011, "highest_filled_state_shares": {"Si": 0.0, "O": 0.95, "Hf": 0.04, "Mo": 0.0, "Li": 0.01}, "lowest_empty_state_shares": {"Si": 0.02, "O": 0.39, "Hf": 0.02, "Mo": 0.57, "Li": 0.0}, "threshold_shift_V": 0.026, "largest_force_left_eV_per_angstrom": 0.111, "dopants": {"Li": {"effective_coordination_number": 3.82, "oxygen_bond_angstrom": 1.997, "share_of_its_oxygens_on_Si": 0.41, "share_of_its_oxygens_on_Hf": 0.68}, "Mo": {"effective_coordination_number": 3.82, "oxygen_bond_angstrom": 1.781, "share_of_its_oxygens_on_Si": 0.25, "share_of_its_oxygens_on_Hf": 0.5}}, "Si_O_Si_bridges": 43, "oxygens_on_one_Si": 10, "O_O_bonds": 0}, "structure_from_the_learned_potentials": {"cell_angstrom": [10.5, 10.5, 28.0], "elements": "Si O O Si Si Si Si O O Si Si O Si O O O O O O Si O O Si O O O O Si O Si O Si O O O O O O Si O O O Si O Si O Si Si O Si O Si Si O O Si O O O O O O O Si O Si O O O O O O O O O Hf Hf Hf O O O Hf O Hf O Hf O Hf Hf Hf O O O Hf O O Hf Hf O O Hf Hf O O O Hf O O Hf O O Hf O O O O O Hf Hf O O Hf O O Hf O O Hf Hf O O O O O O O O O O O Hf O O O Mo O Li O Li O O O Li O Li Mo Li Li O O O", "tags": "00011000001101010111011001100101111101110100111110001101111001001010101012121222221222212211211211212121112211121121212211221222211121121121112211111111111111111", "positions_angstrom": [[0.76, 0.581, 5.784], [4.452, 4.374, 7.95], [8.65, 3.185, 6.673], [4.126, 3.496, 11.976], [9.492, 4.916, 10.349], [4.683, 7.5, 6.483], [5.706, 1.906, 5.876], [0.191, 9.733, 6.49], [2.17, 0.05, 5.131], [8.631, 1.666, 6.084], [6.109, 7.14, 10.507], [6.33, 8.595, 11.176], [9.533, 9.768, 7.633], [7.042, 6.917, 9.18], [4.379, 6.017, 5.87], [7.888, 4.659, 10.622], [1.183, 1.844, 6.709], [1.511, 0.557, 10.718], [6.389, 6.191, 11.863], [9.434, 0.849, 13.408], [5.341, 3.475, 5.612], [5.752, 10.225, 9.233], [4.329, 7.989, 15.489], [3.704, 10.429, 7.386], [3.813, 7.754, 7.839], [3.983, 10.0, 11.106], [10.122, 6.428, 10.369], [9.352, 4.511, 7.277], [2.787, 3.875, 5.973], [9.814, 3.957, 13.074], [4.206, 8.718, 5.493], [7.047, 4.678, 11.996], [10.076, 10.043, 9.181], [10.221, 4.022, 11.485], [5.8, 3.609, 12.216], [6.148, 0.641, 11.845], [7.197, 1.58, 5.334], [0.001, 10.434, 14.267], [3.245, 4.306, 9.034], [6.209, 4.55, 16.282], [8.646, 0.603, 7.326], [3.847, 4.026, 10.485], [1.56, 3.396, 6.92], [2.054, 3.38, 8.466], [3.232, 7.187, 9.224], [0.354, 4.872, 13.874], [0.873, 7.393, 10.868], [3.092, 0.848, 10.808], [1.943, 8.007, 9.758], [7.62, 7.162, 7.632], [9.89, 1.242, 5.091], [4.726, 0.668, 8.416], [5.648, 10.044, 10.862], [3.532, 1.947, 11.982], [8.622, 8.436, 7.629], [0.078, 10.237, 10.73], [4.528, 7.008, 10.192], [3.743, 1.447, 9.444], [7.979, 0.604, 14.118], [9.582, 4.357, 8.873], [0.354, 4.46, 6.641], [0.199, 8.766, 11.406], [4.675, 0.869, 5.156], [4.265, 4.461, 6.325], [9.586, 0.498, 11.804], [3.661, 10.243, 5.761], [2.544, 5.749, 9.032], [8.454, 5.859, 7.048], [1.737, 6.608, 11.954], [5.608, 1.663, 7.493], [3.392, 4.347, 13.112], [6.298, 7.531, 6.745], [4.062, 3.301, 17.099], [6.57, 1.618, 22.907], [4.741, 10.402, 17.124], [5.132, 1.617, 21.381], [6.696, 0.11, 15.638], [10.387, 5.112, 21.377], [6.244, 10.366, 21.094], [9.015, 5.111, 22.845], [3.718, 6.872, 20.902], [10.382, 1.616, 21.378], [0.1, 7.063, 17.442], [5.129, 8.618, 21.387], [3.716, 10.37, 20.899], [7.717, 10.365, 22.479], [8.976, 3.356, 20.894], [3.814, 6.91, 18.769], [7.72, 6.864, 22.48], [7.72, 3.361, 22.477], [2.543, 9.967, 13.175], [4.784, 4.934, 19.192], [3.759, 8.622, 22.859], [0.924, 5.308, 17.074], [7.53, 6.972, 17.598], [8.97, 6.866, 20.895], [3.723, 10.186, 18.82], [8.949, 0.08, 18.618], [1.318, 8.617, 22.906], [10.147, 5.117, 19.234], [2.467, 6.866, 22.484], [9.252, 3.254, 18.617], [6.253, 3.365, 21.086], [2.383, 5.466, 18.528], [2.584, 8.561, 18.651], [3.099, 3.466, 18.84], [1.004, 3.364, 21.086], [6.576, 5.112, 22.907], [0.819, 1.427, 17.12], [7.617, 4.432, 18.431], [4.538, 7.117, 16.88], [2.469, 3.364, 22.48], [10.331, 1.558, 19.292], [9.726, 8.679, 19.308], [0.996, 6.866, 21.093], [2.286, 5.46, 15.729], [0.994, 10.367, 21.093], [9.165, 6.842, 18.787], [2.465, 10.368, 22.483], [9.011, 8.616, 22.85], [7.493, 6.478, 14.893], [4.044, 1.476, 16.144], [3.76, 1.617, 22.856], [3.725, 3.363, 20.898], [6.18, 3.018, 18.169], [6.245, 6.867, 21.096], [1.323, 5.114, 22.906], [10.381, 8.617, 21.379], [5.136, 5.114, 21.382], [6.272, 1.874, 16.556], [7.712, 1.841, 18.902], [5.082, 8.58, 19.274], [8.966, 10.367, 20.892], [9.312, 4.887, 16.523], [4.87, 1.848, 19.274], [6.571, 8.616, 22.909], [5.729, 8.791, 15.165], [2.571, 1.321, 18.297], [1.318, 1.62, 22.908], [0.042, 10.17, 17.386], [2.201, 5.854, 13.728], [1.155, 3.404, 17.823], [3.764, 5.115, 22.851], [9.01, 1.611, 22.852], [1.643, 9.558, 14.534], [9.834, 2.414, 13.578], [6.284, 8.508, 17.687], [5.062, 1.027, 14.54], [4.226, 5.135, 16.097], [1.2, 7.882, 14.313], [4.041, 6.964, 14.263], [7.609, 9.898, 17.282], [4.428, 0.397, 12.961], [3.053, 9.016, 15.706], [6.523, 1.749, 13.165], [7.628, 5.589, 16.353], [0.827, 8.652, 18.04], [6.08, 7.306, 13.632], [9.468, 2.125, 16.95], [8.177, 4.393, 13.149], [2.113, 0.992, 15.592]]}, "structure_after_r2SCAN": {"cell_angstrom": [10.5, 10.5, 28.0], "elements": "Si O O Si Si Si Si O O Si Si O Si O O O O O O Si O O Si O O O O Si O Si O Si O O O O O O Si O O O Si O Si O Si Si O Si O Si Si O O Si O O O O O O O Si O Si O O O O O O O O O Hf Hf Hf O O O Hf O Hf O Hf O Hf Hf Hf O O O Hf O O Hf Hf O O Hf Hf O O O Hf O O Hf O O Hf O O O O O Hf Hf O O Hf O O Hf O O Hf Hf O O O O O O O O O O O Hf O O O Mo O Li O Li O O O Li O Li Mo Li Li O O O", "tags": "00011000001101010111011001100101111101110100111110001101111001001010101012121222221222212211211211212121112211121121212211221222211121121121112211111111111111111", "positions_angstrom": [[0.76, 0.581, 5.784], [4.452, 4.374, 7.95], [8.65, 3.185, 6.673], [4.13, 3.498, 11.958], [9.492, 4.934, 10.338], [4.683, 7.5, 6.483], [5.706, 1.906, 5.876], [0.191, 9.733, 6.49], [2.17, 0.05, 5.131], [8.631, 1.666, 6.084], [6.098, 7.134, 10.493], [6.323, 8.586, 11.167], [9.533, 9.768, 7.633], [7.038, 6.911, 9.173], [4.379, 6.017, 5.87], [7.895, 4.662, 10.612], [1.183, 1.844, 6.709], [1.518, 0.561, 10.698], [6.381, 6.178, 11.84], [9.45, 0.88, 13.368], [5.341, 3.475, 5.612], [5.749, 10.204, 9.209], [4.342, 8.022, 15.405], [3.704, 10.429, 7.386], [3.813, 7.754, 7.839], [3.988, 9.995, 11.081], [10.099, 6.456, 10.342], [9.352, 4.511, 7.277], [2.787, 3.875, 5.973], [9.831, 3.98, 13.06], [4.206, 8.718, 5.493], [7.052, 4.675, 11.979], [10.082, 10.049, 9.168], [10.234, 4.056, 11.474], [5.803, 3.608, 12.197], [6.149, 0.646, 11.799], [7.197, 1.58, 5.334], [-0.004, 10.448, 14.225], [3.243, 4.309, 9.028], [6.208, 4.59, 16.204], [8.646, 0.603, 7.326], [3.859, 4.031, 10.471], [1.56, 3.396, 6.92], [2.054, 3.38, 8.466], [3.221, 7.189, 9.216], [0.36, 4.907, 13.866], [0.858, 7.409, 10.837], [3.096, 0.846, 10.801], [1.927, 8.016, 9.723], [7.62, 7.162, 7.632], [9.89, 1.242, 5.091], [4.726, 0.668, 8.416], [5.654, 10.034, 10.836], [3.53, 1.951, 11.969], [8.622, 8.436, 7.629], [0.082, 10.253, 10.711], [4.516, 7.011, 10.187], [3.753, 1.45, 9.443], [7.985, 0.659, 14.059], [9.582, 4.357, 8.873], [0.354, 4.46, 6.641], [0.198, 8.783, 11.39], [4.675, 0.869, 5.156], [4.265, 4.461, 6.325], [9.587, 0.531, 11.765], [3.661, 10.243, 5.761], [2.54, 5.749, 9.026], [8.454, 5.859, 7.048], [1.733, 6.605, 11.897], [5.608, 1.663, 7.493], [3.397, 4.356, 13.09], [6.298, 7.531, 6.745], [4.061, 3.364, 17.015], [6.575, 1.675, 22.806], [4.756, 10.441, 17.024], [5.136, 1.674, 21.28], [6.693, 0.161, 15.571], [10.392, 5.169, 21.276], [6.249, 10.423, 20.993], [9.019, 5.168, 22.744], [3.723, 6.929, 20.8], [10.387, 1.673, 21.277], [0.125, 7.122, 17.347], [5.134, 8.675, 21.285], [3.721, 10.427, 20.797], [7.722, 10.422, 22.378], [8.981, 3.414, 20.792], [3.832, 6.954, 18.672], [7.725, 6.922, 22.378], [7.725, 3.419, 22.376], [2.546, 9.99, 13.131], [4.806, 4.985, 19.101], [3.763, 8.679, 22.758], [0.936, 5.362, 16.991], [7.536, 7.026, 17.501], [8.975, 6.924, 20.793], [3.74, 10.226, 18.719], [8.967, 0.138, 18.519], [1.323, 8.674, 22.805], [10.166, 5.178, 19.135], [2.472, 6.924, 22.382], [9.266, 3.315, 18.511], [6.258, 3.422, 20.984], [2.395, 5.518, 18.444], [2.608, 8.601, 18.557], [3.096, 3.517, 18.744], [1.008, 3.421, 20.985], [6.58, 5.17, 22.805], [0.833, 1.475, 17.02], [7.627, 4.496, 18.331], [4.569, 7.149, 16.788], [2.474, 3.421, 22.379], [10.351, 1.613, 19.19], [9.738, 8.732, 19.206], [1.001, 6.923, 20.992], [2.322, 5.509, 15.672], [0.999, 10.425, 20.991], [9.182, 6.9, 18.675], [2.47, 10.425, 22.382], [9.015, 8.674, 22.748], [7.496, 6.497, 14.805], [4.058, 1.531, 16.07], [3.765, 1.674, 22.754], [3.73, 3.42, 20.796], [6.189, 3.079, 18.096], [6.25, 6.924, 20.994], [1.328, 5.171, 22.805], [10.386, 8.674, 21.278], [5.141, 5.171, 21.281], [6.263, 1.917, 16.494], [7.733, 1.906, 18.814], [5.101, 8.633, 19.173], [8.971, 10.424, 20.791], [9.318, 4.929, 16.459], [4.88, 1.899, 19.177], [6.575, 8.673, 22.808], [5.733, 8.835, 15.074], [2.592, 1.363, 18.195], [1.322, 1.677, 22.806], [0.071, 10.218, 17.298], [2.212, 5.89, 13.678], [1.164, 3.452, 17.721], [3.768, 5.172, 22.75], [9.015, 1.668, 22.75], [1.646, 9.576, 14.487], [9.887, 2.435, 13.55], [6.284, 8.551, 17.583], [5.074, 1.074, 14.47], [4.25, 5.16, 15.994], [1.21, 7.901, 14.241], [4.055, 7.002, 14.174], [7.613, 9.948, 17.206], [4.444, 0.378, 12.923], [3.059, 9.03, 15.646], [6.526, 1.776, 13.1], [7.628, 5.627, 16.274], [0.842, 8.7, 17.953], [6.091, 7.352, 13.557], [9.475, 2.16, 16.855], [8.187, 4.392, 13.131], [2.139, 1.025, 15.506]]}, "run_times": ["melt and quench of 2 cells with the learned potential PET-MAD, 64 runs (161 atoms): 2,026 to 5,312 s each on 4 vCPUs (AMD EPYC, Intel Xeon).", "r²SCAN relaxation, 128 runs (161 atoms): 101 to 1,311 s each on 16 vCPUs (AMD EPYC, Intel Xeon).", "HSE06 single point, 4 runs (161 atoms): 416 to 1,036 s each on 16 vCPUs (AMD EPYC, Intel Xeon)."]}